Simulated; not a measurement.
{"series": "Responses to fields and strains: Hf0.75Zr0.25O2 with n Ca on cation sites and n anion vacancies, in a cell of 32 formula units, stress-free", "what_changes": "the number n", "about": "These values are gathered from the members' own records, and the series may have further members that aren't given here. A pair of members is compared in the methods that have both. The methods disagree on it if two put it in opposite orders, each by more than any stated margin, and it's otherwise too close to tell if one is within that margin. Signs are counted likewise. A percentage is null where the mean size is within the margin. Agreement between methods doesn't show that they're right.", "quantities": [{"quantity": "the polar phase's mean static permittivity", "methods_and_checks": ["DFT, for one domain at 0 K, from structures that the learned potential PET-MAD proposed. Each functional has its own relaxations. Against measurements, the static permittivity of stress-free cells in r²SCAN+rVV10 had errors of −31 to +145% (8 values) in HfO2 and its alloys and −11 to +27% (6 values) in ZrO2 and its alloys."], "members": [{"member": "n = 0 (Hf24Zr8O64)", "r²SCAN+rVV10": 21.9, "r²SCAN": 22.6, "PBEsol": 23.2, "LDA": 21.9, "HSE06": 21.7}, {"member": "n = 1 (Hf23Zr8CaO63)", "r²SCAN+rVV10": 21.8, "r²SCAN": 22.5, "PBEsol": 23.2, "LDA": 21.9, "HSE06": 21.7}, {"member": "n = 2 (Hf23Zr7Ca2O62)", "r²SCAN+rVV10": 21.6, "r²SCAN": 22.2, "PBEsol": 22.8, "LDA": 21.7, "HSE06": 21.4}], "agreement": {"margin": 0.2, "all methods": {"on_each_member's_sign": {"agree": 3, "disagree": 0}, "on_each_pair's_order": {"agree": 0, "disagree": 0, "too_close_to_tell": 3}}, "r²SCAN against r²SCAN+rVV10": {"on_each_member's_sign": {"agree": 3, "disagree": 0}, "on_each_pair's_order": {"agree": 1, "disagree": 0, "too_close_to_tell": 2}, "mean_difference": 0.667, "mean_absolute_difference_as_percent_of_the_mean_size": 3.1, "mean_absolute_difference_in_changes_between_members_as_percent_of_their_mean_size": null}, "PBEsol against r²SCAN+rVV10": {"on_each_member's_sign": {"agree": 3, "disagree": 0}, "on_each_pair's_order": {"agree": 1, "disagree": 0, "too_close_to_tell": 2}, "mean_difference": 1.3, "mean_absolute_difference_as_percent_of_the_mean_size": 6.0, "mean_absolute_difference_in_changes_between_members_as_percent_of_their_mean_size": null}, "LDA against r²SCAN+rVV10": {"on_each_member's_sign": {"agree": 3, "disagree": 0}, "on_each_pair's_order": {"agree": 0, "disagree": 0, "too_close_to_tell": 3}, "mean_difference": 0.0667, "mean_absolute_difference_as_percent_of_the_mean_size": 0.3, "mean_absolute_difference_in_changes_between_members_as_percent_of_their_mean_size": null}, "HSE06 against r²SCAN+rVV10": {"on_each_member's_sign": {"agree": 3, "disagree": 0}, "on_each_pair's_order": {"agree": 1, "disagree": 0, "too_close_to_tell": 2}, "mean_difference": -0.167, "mean_absolute_difference_as_percent_of_the_mean_size": 0.8, "mean_absolute_difference_in_changes_between_members_as_percent_of_their_mean_size": null}}}, {"quantity": "the polar phase's e33, in C/m²", "methods_and_checks": ["DFT, for one domain at 0 K, from structures that the learned potential PET-MAD proposed. Each functional has its own relaxations. Signs are for an axis along the polarisation, as counted from the fluorite structure. This quantity wasn't checked against measurements in HfO2 or ZrO2."], "members": [{"member": "n = 0 (Hf24Zr8O64)", "r²SCAN+rVV10": -1.46, "r²SCAN": -1.32, "PBEsol": -1.39, "LDA": -1.54, "HSE06": -1.32}, {"member": "n = 1 (Hf23Zr8CaO63)", "r²SCAN+rVV10": -1.36, "r²SCAN": -1.2, "PBEsol": -1.27, "LDA": -1.44, "HSE06": -1.17}, {"member": "n = 2 (Hf23Zr7Ca2O62)", "r²SCAN": -1.05, "PBEsol": -1.12, "LDA": -1.29, "HSE06": -1.0}]}, {"quantity": "the polar phase's d33 with its plane clamped, in pm/V", "methods_and_checks": ["DFT, for one domain at 0 K, from structures that the learned potential PET-MAD proposed. Each functional has its own relaxations. Signs are for an axis along the polarisation, as counted from the fluorite structure. This quantity wasn't checked against measurements in HfO2 or ZrO2."], "members": [{"member": "n = 0 (Hf24Zr8O64)", "r²SCAN+rVV10": -3.64, "r²SCAN": -3.28, "PBEsol": -3.61, "LDA": -3.89, "HSE06": -3.21}, {"member": "n = 1 (Hf23Zr8CaO63)", "r²SCAN+rVV10": -3.49, "r²SCAN": -3.07, "PBEsol": -3.39, "LDA": -3.71, "HSE06": -2.92}, {"member": "n = 2 (Hf23Zr7Ca2O62)", "r²SCAN": -2.78, "PBEsol": -3.09, "LDA": -3.41, "HSE06": -2.58}]}, {"quantity": "the tetragonal phase's mean static permittivity", "methods_and_checks": ["DFT, for one domain at 0 K, from structures that the learned potential PET-MAD proposed. Each functional has its own relaxations. Against measurements, the static permittivity of stress-free cells in r²SCAN+rVV10 had errors of −31 to +145% (8 values) in HfO2 and its alloys and −11 to +27% (6 values) in ZrO2 and its alloys."], "members": [{"member": "n = 0 (Hf24Zr8O64)", "r²SCAN+rVV10": 68.9, "r²SCAN": 96.3, "PBEsol": 72.9, "LDA": 50.6, "HSE06": 71.1}, {"member": "n = 1 (Hf23Zr8CaO63)", "note": "Its own record lists a doubt. The tetragonal phase's ions don't respond linearly to fields of ±1 MV/cm in r²SCAN+rVV10, so its linear values may hold only for much smaller ones.", "r²SCAN+rVV10": 59.6, "r²SCAN": 87.5, "PBEsol": 64.5, "LDA": 47.4, "HSE06": 65.6}, {"member": "n = 2 (Hf23Zr7Ca2O62)", "note": "In every method the tetragonal cell has distorted with the cell's own period, and only 36 to 53% of the Hf and Zr that could have eight bonds keep them. That can halve its permittivity. The tetragonal phase's ions don't respond linearly to fields of ±1 MV/cm in r²SCAN+rVV10, so its linear values may hold only for much smaller ones.", "r²SCAN+rVV10": 30.8, "r²SCAN": 31.7, "PBEsol": 32.6, "LDA": 34.5, "HSE06": 33.5}], "agreement": {"margin": 0.5, "all methods": {"on_each_member's_sign": {"agree": 3, "disagree": 0}, "on_each_pair's_order": {"agree": 3, "disagree": 0}}, "r²SCAN against r²SCAN+rVV10": {"on_each_member's_sign": {"agree": 3, "disagree": 0}, "on_each_pair's_order": {"agree": 3, "disagree": 0}, "mean_difference": 18.7, "mean_absolute_difference_as_percent_of_the_mean_size": 35.3, "mean_absolute_difference_in_changes_between_members_as_percent_of_their_mean_size": 70.9}, "PBEsol against r²SCAN+rVV10": {"on_each_member's_sign": {"agree": 3, "disagree": 0}, "on_each_pair's_order": {"agree": 3, "disagree": 0}, "mean_difference": 3.57, "mean_absolute_difference_as_percent_of_the_mean_size": 6.7, "mean_absolute_difference_in_changes_between_members_as_percent_of_their_mean_size": 8.1}, "LDA against r²SCAN+rVV10": {"on_each_member's_sign": {"agree": 3, "disagree": 0}, "on_each_pair's_order": {"agree": 3, "disagree": 0}, "mean_difference": -8.93, "mean_absolute_difference_as_percent_of_the_mean_size": 21.5, "mean_absolute_difference_in_changes_between_members_as_percent_of_their_mean_size": 57.7}, "HSE06 against r²SCAN+rVV10": {"on_each_member's_sign": {"agree": 3, "disagree": 0}, "on_each_pair's_order": {"agree": 3, "disagree": 0}, "mean_difference": 3.63, "mean_absolute_difference_as_percent_of_the_mean_size": 6.8, "mean_absolute_difference_in_changes_between_members_as_percent_of_their_mean_size": 10.0}}}, {"quantity": "the monoclinic phase's mean static permittivity", "methods_and_checks": ["DFT, for one domain at 0 K, from structures that the learned potential PET-MAD proposed. Each functional has its own relaxations. Against measurements, the static permittivity of stress-free cells in r²SCAN+rVV10 had errors of −31 to +145% (8 values) in HfO2 and its alloys and −11 to +27% (6 values) in ZrO2 and its alloys."], "members": [{"member": "n = 0 (Hf24Zr8O64)", "r²SCAN+rVV10": 17.9, "r²SCAN": 18.2, "PBEsol": 18.8, "LDA": 18.0, "HSE06": 17.5}, {"member": "n = 1 (Hf23Zr8CaO63)", "r²SCAN+rVV10": 17.7, "r²SCAN": 18.1, "PBEsol": 18.6, "LDA": 17.7, "HSE06": 17.4}, {"member": "n = 2 (Hf23Zr7Ca2O62)", "r²SCAN+rVV10": 17.4, "r²SCAN": 17.9, "PBEsol": 18.4, "LDA": 17.4, "HSE06": 17.2}], "agreement": {"margin": 0.2, "all methods": {"on_each_member's_sign": {"agree": 3, "disagree": 0}, "on_each_pair's_order": {"agree": 1, "disagree": 0, "too_close_to_tell": 2}}, "r²SCAN against r²SCAN+rVV10": {"on_each_member's_sign": {"agree": 3, "disagree": 0}, "on_each_pair's_order": {"agree": 1, "disagree": 0, "too_close_to_tell": 2}, "mean_difference": 0.4, "mean_absolute_difference_as_percent_of_the_mean_size": 2.3, "mean_absolute_difference_in_changes_between_members_as_percent_of_their_mean_size": 40.0}, "PBEsol against r²SCAN+rVV10": {"on_each_member's_sign": {"agree": 3, "disagree": 0}, "on_each_pair's_order": {"agree": 1, "disagree": 0, "too_close_to_tell": 2}, "mean_difference": 0.933, "mean_absolute_difference_as_percent_of_the_mean_size": 5.3, "mean_absolute_difference_in_changes_between_members_as_percent_of_their_mean_size": 20.0}, "LDA against r²SCAN+rVV10": {"on_each_member's_sign": {"agree": 3, "disagree": 0}, "on_each_pair's_order": {"agree": 2, "disagree": 0, "too_close_to_tell": 1}, "mean_difference": 0.0333, "mean_absolute_difference_as_percent_of_the_mean_size": 0.2, "mean_absolute_difference_in_changes_between_members_as_percent_of_their_mean_size": 20.0}, "HSE06 against r²SCAN+rVV10": {"on_each_member's_sign": {"agree": 3, "disagree": 0}, "on_each_pair's_order": {"agree": 1, "disagree": 0, "too_close_to_tell": 2}, "mean_difference": -0.3, "mean_absolute_difference_as_percent_of_the_mean_size": 1.7, "mean_absolute_difference_in_changes_between_members_as_percent_of_their_mean_size": 40.0}}}]}